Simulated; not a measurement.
{"stack_from_the_bottom_up": "IrAl(110) | 7 atomic planes of Ta-terminated rock-salt TaN(111) | IrAl(110)", "subject": "The electrical resistance and the adhesion of a thin crystalline layer between two conductors, as at the floor of a via in a chip's wiring.", "series": ["Conductors on both sides of 7 atomic planes of Ta-terminated rock-salt TaN(111) (what changes is the conductor, and with it the match of the lattices)", "Liners between two crystals of IrAl(110) (what changes is the liner, which is one sheet, a film of about 1 nm, or a few such films)"], "method": {"structure": "Plane-wave PAW r²SCAN in our DFT code, at 0 K, with a smooth cutoff centred on 570 eV and no spin–orbit coupling. The slab has 244 atoms and 101 Å², with vacuum beyond it and a dipole correction. Its crystals share one plane lattice, at which each bulk was relaxed along the normal. Each lead's outer planes keep that bulk's spacing, and the upper ones move as one block. The rest was relaxed with 8 k-points in the plane and 0.2 eV of Gaussian smearing, without spin.", "search": "The learned potentials PET-MAD-XS and PET-MAD proposed forms, in 405 relaxations and short anneals. Those varied each crystal's translation and twin, and the number of each lead's atoms at its face (by whole formula units), which come from or go to its bulk. 2 of 2 independent searches ended within 0.01 J/m² of PET-MAD's lowest. r²SCAN relaxed 7 forms, and the lowest that kept both leads' crystals whole is given, whose start PET-MAD had put 0.07 J/m² over its own. The faces, their terminations and orientation, and the repeat were chosen, and not searched. The interfaces were kept sharp, so mixing and reaction weren't tried. A separate search, which let N move, follows the structure.", "resistance": "Landauer transmission at zero bias between two semi-infinite perfect crystals, from plane-wave PAW DFT in our DFT code, in r²SCAN, PBEsol and LAK (the meta-GGA of Lebeda, Aschebrock and Kümmel), all on one structure. The junction's potential comes from a slab of 404 atoms, with about 15 Å or more of each crystal, k-points that span 38 Å or more, a Gaussian smearing of 0.1 eV and no search for lower electronic states. Each crystal's potential comes from a bulk run of its own. The plane waves fade out smoothly around 570 eV in r²SCAN, 480 eV in PBEsol and 570 eV in LAK. The conductance per area, G, is averaged over the electrons' energies at 300 K, with the atoms at rest, and is summed over 50 inequivalent k-points in r²SCAN, on a fixed mesh of 16×6. With G₁ and G₂ the perfect crystals' ballistic conductances, the specific resistance is 1/G − (1/G₁ + 1/G₂)/2, a formula that takes the arriving electrons' directions to be randomised. 1 fΩ m² is 10⁻¹⁵ Ω m².", "adhesion": "The work of adhesion parts two materials. A bare lead is left with a perfect, pure face, for which any atoms come from or go to its bulk, and a film stays on its other side. The stack has the same layers from both ends, so only its upper side was parted. Each half keeps the stack's plane lattice, and was shaken and relaxed by r²SCAN, with no search for reconstructions. The energies are single points with 20 k-points and 0.15 eV of smearing, extrapolated to none, each with a search for lower electronic states, which tries other magnetic orders in r²SCAN only. PBEsol and RPBE use r²SCAN's structures, scaled evenly to their own mean volume of the two leads."}, "checks_and_errors": {"resistance": "This method missed its lab check. On sharp joins of 27 pairs of elemental metals, the main method differed from the resistances measured in cold, mostly sputtered multilayers by a factor of 1.8 on average, with 16 too high, and several off by over threefold. A magnet counted by a quarter of the sum of its two spins' resistances. Without the 4 pairs that mix most in those samples the mean factor was 1.6. Where two pairs' measurements differ by over 75%, it ordered them rightly 83% of the time. Through a layer of h-BN it was many orders of magnitude under the one measurement, whose transferred sheet may not have been in clean contact. We found no usable measurement for a conducting liner, a residue or a compound's join. As a second code, SIESTA with TBtrans repeated 88 of our smaller junctions in PBEsol, on the same structures and by the same formula. Of those, 53 had a liner or residue, and 81 were drawn at random. It gave no result on 2 more. It hadn't finished 2 more. Our DFT code's whole resistance differed from SIESTA's by a median 1.9%, and by at most 17%.", "adhesion": "Works of adhesion missed our lab check, on 12 similar pairs, nearly all with Cu. Clean cells at 0 K differed from the measurements, most of which were made hot, by 99% of their size on average (10 too high).", "our_tests_of_these_stacks": "In 12 stacks, longer leads with refined k-points moved the resistance by under 4%, but by 9% through graphene. In eight, denser k-points moved the work by under 1%. Relaxing 4 Å more of each lead moved the work by up to 3%, and the resistance by up to 4% in six joins and by 5, 9 and 21% through three crystalline films. In 11 such stacks drawn at random, a search of twice the effort from another seed found a form over 0.01 J/m² lower once, by 0.08 J/m². The match matters more: Mo(001) | TiN(001) | Mo(001) had about three times the resistance and twice the adhesion with Mo[100] along TiN[110], atom for atom, as with their cube axes aligned, at 8:9 cells. ", "limits": "The film has no vacancies or grain boundaries, and its atoms are at rest, so it lacks a real film's own resistivity, and its resistance needn't rise with its thickness. A real liner is often amorphous, off its formula or oxidised. A small repeat has no widely spaced misfit dislocations, and fixes the crystals' orientation and strain. The given work keeps TaN's Ta face ideal, both in the stack and bare, though the bare face is only a local minimum. "}, "layers_in_r²SCAN": {"lower IrAl": {"crystal": "CsCl type", "surface_cells": 8, "principal_strains_in_the_plane_percent": [1.3, -1.5], "strain_along_the_normal_percent": -0.1}, "TaN": {"crystal": "rock salt", "surface_cells": 12, "principal_strains_in_the_plane_percent": [3.2, -2.5], "height_from_its_lowest_atom_to_its_highest_A": 7.92, "mean_and_largest_distance_of_an_atom_from_its_crystal's_site_A": [0.3, 0.7], "least_angle_between_its_closest_rows_of_metal_atoms_and_those_of_the_crystal_below_deg": 7}, "upper IrAl": {"crystal": "CsCl type", "surface_cells": 8, "principal_strains_in_the_plane_percent": [1.3, -1.5], "strain_along_the_normal_percent": -0.1, "least_angle_between_its_closest_rows_of_metal_atoms_and_those_of_the_crystal_below_deg": 7}, "atoms_added_to_the_lower_and_the_upper_lead's_perfect_face": [0, 0]}, "resistance": {"by_method": {"r²SCAN": {"specific_resistance_fOhm_m2": 26.7, "conductance_per_fOhm_m2": 0.03321, "perfect_crystal's_ballistic_conductance_per_fOhm_m2": 0.29, "percent_of_channels_reflected": 88.6, "change_in_the_resistance_on_every_other_k_point_percent": 4.8}, "PBEsol": {"specific_resistance_fOhm_m2": 21.0, "conductance_per_fOhm_m2": 0.04136, "perfect_crystal's_ballistic_conductance_per_fOhm_m2": 0.312, "percent_of_channels_reflected": 86.7, "program's_estimate_of_the_k_sum's_error_in_the_conductance_percent": 0.9}, "LAK": {"specific_resistance_fOhm_m2": 25.7, "conductance_per_fOhm_m2": 0.034, "perfect_crystal's_ballistic_conductance_per_fOhm_m2": 0.267, "percent_of_channels_reflected": 87.3, "change_in_the_resistance_on_every_other_k_point_percent": -10.1}, "PBEsol+SOC": {"no_result": "It ran out of memory."}}, "range_across_methods_as_percent_of_their_mean": 23.3, "what_it_adds_to_a_via_of_10_by_10_nm_in_r²SCAN_ohm": 267}, "adhesion": {"TaN | upper IrAl": {"work_of_adhesion_J_m2": {"r²SCAN": 4.5, "PBEsol": 4.65, "RPBE": 3.84}, "work_functions_of_the_parted_faces_in_r²SCAN_eV": {"lower half": 4.73, "upper half": 5.09}}}, "with_copper_for_comparison": {"Cu(111) | 7 atomic planes of Ta-terminated rock-salt TaN(111) | Cu(111)": {"specific_resistance_fOhm_m2": {"r²SCAN": 2.15, "PBEsol": 2.08, "LAK": 2.22}, "least_work_of_adhesion_J_m2": {"r²SCAN": 4.02, "PBEsol": 4.27, "RPBE": 3.26}, "notes": ["These values are for the TaN's ideal Ta face. The lowest form that we found with N moved out from beneath such a face (2 N at the lower face and 2 N at the upper face, where each plane has 9 sites) is 0.63 J/m² lower in r²SCAN (8% of the two interfaces' summed works). Its resistance in fΩ m² is 3.26 in r²SCAN, 3.02 in PBEsol and 3.39 in LAK. Parting that form where it has such N takes 3.08 and 3.06 J/m² in r²SCAN, counted to bare TaN that keeps the moved N, and not to the ideal bare face, which mostly lies higher. That form also has the other twin and another number of atoms at a conductor's face."]}}, "bonds_and_charges_in_r²SCAN": {"lower IrAl | TaN": {"spacing_of_the_two_first_layers_A": 2.36, "their_ranges_of_heights_A": [0.48, 0.22], "pairs_of_the_two_materials": {"Al-N": {"shortest_A": 3.61}, "Al-Ta": {"shortest_A": 2.59, "within_3.19_A": {"per_nm2": 17.8, "mean_A": 2.85}}, "Ir-N": {"shortest_A": 3.67}, "Ir-Ta": {"shortest_A": 2.64, "within_3.43_A": {"per_nm2": 23.7, "mean_A": 3.0}}}, "atoms_at_the_interface": {"lower IrAl": {"Al": {"atoms": 8}, "Ir": {"atoms": 8}}, "TaN": {"Ta": {"atoms": 12}}}}, "TaN | upper IrAl": {"spacing_of_the_two_first_layers_A": 2.36, "their_ranges_of_heights_A": [0.22, 0.48], "pairs_of_the_two_materials": {"N-Al": {"shortest_A": 3.61}, "N-Ir": {"shortest_A": 3.67}, "Ta-Al": {"shortest_A": 2.59, "within_3.19_A": {"per_nm2": 17.8, "mean_A": 2.85}}, "Ta-Ir": {"shortest_A": 2.64, "within_3.43_A": {"per_nm2": 23.7, "mean_A": 3.0}}}, "atoms_at_the_interface": {"TaN": {"Ta": {"atoms": 12}}, "upper IrAl": {"Ir": {"atoms": 8}, "Al": {"atoms": 8}}}}, "the leads' deeper relaxed planes": {"lower IrAl": {"Al": {"atoms": 16}, "Ir": {"atoms": 16}}, "upper IrAl": {"Ir": {"atoms": 16}, "Al": {"atoms": 16}}}}, "notes": ["These values are for the TaN's ideal Ta face. The lowest form that we found with N moved out from beneath such a face (1 N at the upper face, where each plane has 12 sites) is 0.14 J/m² higher in r²SCAN (3% of that interface's work).", "The TaN is buckled or distorted, with its atoms 0.3 Å from its crystal's sites on average, and up to 0.7 Å.", "r²SCAN found moments of up to 0.6 μB in the lower half, counting the slab's far faces.", "RPBE found moments of up to 0.5 μB in the lower half, counting the slab's far faces."], "structure": {"about": "The relaxed slab. Its first 32 atoms and its next 32 are perfect crystal, which the lower and the upper lead continue.", "cell_A": [[6.064, 0.0, 0.0], [0.0, 16.6742, 0.0], [0.0, 0.0, 43.0]], "atoms_A": [["Al", 1.516, 10.421, 8.615], ["Al", 1.516, 14.59, 8.615], ["Al", 1.516, 2.084, 8.615], ["Al", 1.516, 6.253, 8.615], ["Al", 4.548, 10.421, 8.615], ["Al", 4.548, 14.59, 8.615], ["Al", 4.548, 2.084, 8.615], ["Al", 4.548, 6.253, 8.615], ["Ir", 0.0, 8.337, 8.615], ["Ir", 0.0, 12.506, 8.615], ["Ir", 0.0, 0.0, 8.615], ["Ir", 0.0, 4.169, 8.615], ["Ir", 3.032, 8.337, 8.615], ["Ir", 3.032, 12.506, 8.615], ["Ir", 3.032, 0.0, 8.615], ["Ir", 3.032, 4.169, 8.615], ["Al", 1.516, 8.337, 6.5], ["Al", 1.516, 12.506, 6.5], ["Al", 1.516, 0.0, 6.5], ["Al", 1.516, 4.169, 6.5], ["Al", 4.548, 8.337, 6.5], ["Al", 4.548, 12.506, 6.5], ["Al", 4.548, 0.0, 6.5], ["Al", 4.548, 4.169, 6.5], ["Ir", 0.0, 6.253, 6.5], ["Ir", 0.0, 10.421, 6.5], ["Ir", 0.0, 14.59, 6.5], ["Ir", 0.0, 2.084, 6.5], ["Ir", 3.032, 6.253, 6.5], ["Ir", 3.032, 10.421, 6.5], ["Ir", 3.032, 14.59, 6.5], ["Ir", 3.032, 2.084, 6.5], ["Ir", 1.512, 12.07, 33.698], ["Ir", 1.512, 7.901, 33.698], ["Ir", 1.512, 3.733, 33.698], ["Ir", 1.512, 16.238, 33.698], ["Ir", 4.544, 12.07, 33.698], ["Ir", 4.544, 7.901, 33.698], ["Ir", 4.544, 3.733, 33.698], ["Ir", 4.544, 16.238, 33.698], ["Al", -0.004, 9.985, 33.698], ["Al", -0.004, 5.817, 33.698], ["Al", -0.004, 1.648, 33.698], ["Al", -0.004, 14.154, 33.698], ["Al", 3.028, 9.985, 33.698], ["Al", 3.028, 5.817, 33.698], ["Al", 3.028, 1.648, 33.698], ["Al", 3.028, 14.154, 33.698], ["Ir", 1.512, 9.985, 35.813], ["Ir", 1.512, 5.817, 35.813], ["Ir", 1.512, 1.648, 35.813], ["Ir", 1.512, 14.154, 35.813], ["Ir", 4.544, 9.985, 35.813], ["Ir", 4.544, 5.817, 35.813], ["Ir", 4.544, 1.648, 35.813], ["Ir", 4.544, 14.154, 35.813], ["Al", -0.004, 7.901, 35.813], ["Al", -0.004, 3.733, 35.813], ["Al", -0.004, 16.238, 35.813], ["Al", -0.004, 12.07, 35.813], ["Al", 3.028, 7.901, 35.813], ["Al", 3.028, 3.733, 35.813], ["Al", 3.028, 16.238, 35.813], ["Al", 3.028, 12.07, 35.813], ["Al", 1.516, -0.007, 14.609], ["Al", 1.516, 4.103, 15.072], ["Al", 1.516, 8.358, 15.058], ["Al", 1.515, 12.594, 15.092], ["Al", 4.548, -0.007, 14.609], ["Al", 4.548, 4.103, 15.072], ["Al", 4.548, 8.358, 15.058], ["Al", 4.547, 12.594, 15.092], ["Ir", -0.001, 14.692, 14.982], ["Ir", 0.0, 1.963, 15.021], ["Ir", 0.001, 6.294, 15.069], ["Ir", -0.001, 10.45, 15.041], ["Ir", 3.031, 14.692, 14.982], ["Ir", 3.032, 1.963, 15.021], ["Ir", 3.033, 6.294, 15.069], ["Ir", 3.031, 10.45, 15.041], ["Al", 1.516, 14.568, 12.847], ["Al", 1.516, 2.106, 12.865], ["Al", 1.516, 6.262, 12.927], ["Al", 1.516, 10.428, 12.895], ["Al", 4.548, 14.568, 12.847], ["Al", 4.548, 2.106, 12.865], ["Al", 4.548, 6.262, 12.927], ["Al", 4.548, 10.428, 12.895], ["Ir", 0.0, 12.509, 12.89], ["Ir", 0.0, 0.001, 12.669], ["Ir", 0.0, 4.17, 12.908], ["Ir", 0.0, 8.35, 12.856], ["Ir", 3.032, 12.509, 12.89], ["Ir", 3.032, 0.001, 12.669], ["Ir", 3.032, 4.17, 12.908], ["Ir", 3.032, 8.35, 12.856], ["Al", 1.516, 12.495, 10.732], ["Al", 1.516, 0.003, 10.635], ["Al", 1.516, 4.184, 10.738], ["Al", 1.516, 8.336, 10.732], ["Al", 4.548, 12.495, 10.732], ["Al", 4.548, 0.003, 10.635], ["Al", 4.548, 4.184, 10.738], ["Al", 4.548, 8.336, 10.732], ["Ir", 0.0, 10.426, 10.751], ["Ir", 0.0, 14.561, 10.713], ["Ir", 0.0, 2.119, 10.72], ["Ir", 0.0, 6.251, 10.766], ["Ir", 3.032, 10.426, 10.751], ["Ir", 3.032, 14.561, 10.713], ["Ir", 3.032, 2.119, 10.72], ["Ir", 3.032, 6.251, 10.766], ["Ta", 0.0, 8.264, 17.412], ["Ta", 3.032, 8.264, 17.412], ["Ta", 4.547, 5.708, 17.372], ["Ta", 1.515, 5.708, 17.372], ["Ta", 3.031, 3.146, 17.395], ["Ta", -0.001, 3.146, 17.395], ["Ta", 1.513, 0.101, 17.195], ["Ta", 4.545, 0.101, 17.195], ["Ta", -0.003, 13.641, 17.399], ["Ta", 3.029, 13.641, 17.399], ["Ta", 4.548, 10.813, 17.332], ["Ta", 1.516, 10.813, 17.332], ["N", -0.001, 6.446, 18.819], ["N", 3.031, 6.446, 18.819], ["N", 4.547, 3.929, 18.682], ["N", 1.515, 3.929, 18.682], ["N", 3.028, 0.532, 18.622], ["N", -0.004, 0.533, 18.622], ["N", 1.513, 14.874, 18.321], ["N", 4.545, 14.874, 18.321], ["N", -0.001, 11.747, 18.638], ["N", 3.031, 11.747, 18.638], ["N", 4.547, 9.198, 18.738], ["N", 1.515, 9.198, 18.738], ["Ta", 4.547, 7.467, 19.991], ["Ta", 1.515, 7.467, 19.991], ["Ta", 3.034, 4.466, 20.119], ["Ta", 0.002, 4.466, 20.119], ["Ta", 1.512, 1.815, 19.497], ["Ta", 4.544, 1.815, 19.497], ["Ta", -0.002, 15.452, 19.786], ["Ta", 3.03, 15.452, 19.786], ["Ta", 4.547, 12.906, 19.761], ["Ta", 1.515, 12.906, 19.761], ["Ta", 3.03, 9.948, 20.166], ["Ta", -0.001, 9.948, 20.166], ["N", 4.549, 5.556, 21.277], ["N", 1.517, 5.556, 21.277], ["N", 3.027, 2.347, 21.036], ["N", -0.005, 2.347, 21.036], ["N", 1.513, 16.616, 20.875], ["N", 4.545, 16.616, 20.875], ["N", -0.002, 13.392, 21.272], ["N", 3.03, 13.392, 21.272], ["N", 4.546, 11.185, 21.04], ["N", 1.514, 11.186, 21.04], ["N", 3.031, 7.962, 21.437], ["N", -0.001, 7.961, 21.437], ["Ta", 3.032, 6.088, 22.815], ["Ta", 0.0, 6.088, 22.815], ["Ta", 1.51, 3.437, 22.193], ["Ta", 4.542, 3.437, 22.193], ["Ta", -0.003, 0.436, 22.321], ["Ta", 3.029, 0.436, 22.321], ["Ta", 4.546, 14.629, 22.146], ["Ta", 1.514, 14.63, 22.146], ["Ta", 3.029, 11.671, 22.551], ["Ta", -0.003, 11.671, 22.551], ["Ta", 1.514, 9.125, 22.526], ["Ta", 4.546, 9.126, 22.526], ["N", 3.03, 3.974, 23.63], ["N", -0.002, 3.974, 23.63], ["N", 1.513, 1.457, 23.494], ["N", 4.545, 1.457, 23.494], ["N", -0.003, 15.38, 23.575], ["N", 3.029, 15.38, 23.575], ["N", 4.545, 12.83, 23.674], ["N", 1.513, 12.83, 23.674], ["N", 3.031, 9.704, 23.992], ["N", -0.001, 9.704, 23.992], ["N", 1.516, 7.371, 23.69], ["N", 4.548, 7.371, 23.69], ["Ta", 1.514, 4.757, 24.918], ["Ta", 4.546, 4.757, 24.918], ["Ta", -0.003, 2.195, 24.941], ["Ta", 3.029, 2.195, 24.941], ["Ta", 4.544, 16.313, 24.9], ["Ta", 1.512, 16.313, 24.9], ["Ta", 3.028, 13.764, 24.981], ["Ta", -0.004, 13.764, 24.981], ["Ta", 1.515, 10.936, 24.913], ["Ta", 4.547, 10.936, 24.913], ["Ta", 0.0, 7.803, 25.117], ["Ta", 3.032, 7.803, 25.117], ["Ir", 1.511, 1.608, 27.244], ["Ir", 1.513, 14.127, 27.271], ["Ir", 1.513, 9.885, 27.33], ["Ir", 1.512, 5.94, 27.292], ["Ir", 4.543, 1.608, 27.244], ["Ir", 4.545, 14.127, 27.271], ["Ir", 4.545, 9.885, 27.33], ["Ir", 4.544, 5.94, 27.292], ["Al", -0.004, 16.219, 27.255], ["Al", -0.003, 11.983, 27.221], ["Al", -0.004, 7.91, 27.703], ["Al", -0.004, 3.8, 27.24], ["Al", 3.028, 16.219, 27.255], ["Al", 3.029, 11.983, 27.221], ["Al", 3.028, 7.91, 27.703], ["Al", 3.028, 3.8, 27.24], ["Ir", 1.512, 16.227, 29.457], ["Ir", 1.513, 12.068, 29.423], ["Ir", 1.512, 7.901, 29.643], ["Ir", 1.512, 3.733, 29.404], ["Ir", 4.544, 16.227, 29.457], ["Ir", 4.545, 12.068, 29.423], ["Ir", 4.544, 7.901, 29.643], ["Ir", 4.544, 3.733, 29.404], ["Al", -0.004, 14.149, 29.418], ["Al", -0.004, 10.009, 29.466], ["Al", -0.004, 5.796, 29.448], ["Al", -0.004, 1.641, 29.385], ["Al", 3.028, 14.149, 29.418], ["Al", 3.028, 10.009, 29.466], ["Al", 3.028, 5.796, 29.448], ["Al", 3.028, 1.641, 29.385], ["Ir", 1.512, 14.15, 31.561], ["Ir", 1.512, 10.015, 31.599], ["Ir", 1.512, 5.783, 31.592], ["Ir", 1.512, 1.651, 31.547], ["Ir", 4.544, 14.15, 31.561], ["Ir", 4.544, 10.015, 31.599], ["Ir", 4.544, 5.783, 31.592], ["Ir", 4.544, 1.651, 31.547], ["Al", -0.004, 12.081, 31.581], ["Al", -0.004, 7.899, 31.678], ["Al", -0.004, 3.718, 31.575], ["Al", -0.004, 16.24, 31.58], ["Al", 3.028, 12.081, 31.581], ["Al", 3.028, 7.899, 31.678], ["Al", 3.028, 3.718, 31.575], ["Al", 3.028, 16.24, 31.58]]}, "forms_with_N_moved_into_an_interface": {"method": "A separate search moved N from the plane just beneath either Ta face into the interface, and left vacancies. An N counts as moved if it ends beyond the outer Ta plane's mean height. In 315 relaxations, the learned potentials PET-MAD-XS and PET-MAD varied how many moved, their places and the crystals' translation. r²SCAN relaxed their lowest form for 3 counts of moved N. The share between the two faces is the potentials' choice, and an energy covers both. N wasn't taken from deeper planes or dissolved in a neighbour, so a lower form may well exist, and no barrier was calculated. The single points, transmissions and partings are made as for the given form, and the last two only where this one is lower.", "r²SCAN_energy_over_the_lowest_ideal_form_on_the_relaxations'_k_points_J_m2": {"0 N at the lower face and 1 at the upper": 0.14, "1 N at the lower face and 1 at the upper": 0.25, "2 N at the lower face and 1 at the upper": 0.44}, "the_lowest": {"form": "At TaN | upper IrAl, 1 N, for a plane's 12, lies 0.9 Å beyond the mean height of the TaN's outer Ta plane, and 2.0 Å from the nearest atom (Ir) of the other material.", "single_point_energy_over_the_given_form_J_m2": {"r²SCAN": 0.14, "PBEsol": 0.16, "RPBE": 0.12}}}, "run_times": ["r²SCAN relaxation of a bulk crystal, in our DFT code (2 atoms): 9 s on 16 vCPUs (AMD EPYC).", "r²SCAN relaxation of a bulk crystal, in our DFT code (2 atoms): 7 s on 8 vCPUs (AMD EPYC).", "r²SCAN relaxation of the bulk crystals on their common plane lattice, in our DFT code (2 atoms): 190 s on 16 vCPUs (Intel Xeon).", "search for the stack's forms with the learned potentials PET-MAD-XS and PET-MAD, 2 runs (244 atoms): 1,045 to 1,423 s each on 16 vCPUs (Intel Xeon).", "r²SCAN relaxation of the stack, in our DFT code, 7 runs (240 to 244 atoms): 1,187 to 12,655 s each on 32 vCPUs (AMD EPYC, Intel Xeon).", "r²SCAN single point of a strained bulk crystal, in our DFT code (2 atoms): 63 s on 16 vCPUs (Intel Xeon).", "r²SCAN single point, in our DFT code, 5 runs (80 to 244 atoms): 50 to 311 s each on one H100.", "r²SCAN relaxation of one of the parted halves, in our DFT code, 2 runs (164 atoms): 38 to 60 s each on one H100.", "PBEsol relaxation of a bulk crystal, in our DFT code (2 atoms): 21 s on 16 vCPUs (Intel Xeon).", "PBEsol single point, in our DFT code, 3 runs (164 to 244 atoms): 102 to 127 s each on one H100.", "RPBE relaxation of a bulk crystal, in our DFT code (2 atoms): 15 s on 16 vCPUs (AMD EPYC).", "RPBE single point, in our DFT code, 3 runs (164 to 244 atoms): 81 to 124 s each on one H100.", "r²SCAN relaxation of one of the parted halves, in our DFT code (80 atoms): 282 s on 16 vCPUs (Intel Xeon).", "r²SCAN single point, in our DFT code, in which at least one calculation stopped for want of memory: 1,805 s on 16 vCPUs (Intel Xeon).", "PBEsol single point, in our DFT code (80 atoms): 976 s on 16 vCPUs (AMD EPYC).", "RPBE single point, in our DFT code (80 atoms): 4,596 s on 16 vCPUs (Intel Xeon).", "r²SCAN transmission in our DFT code (404 atoms): 516 s on one H100.", "PBEsol transmission in our DFT code, 2 runs (404 atoms): 398 to 4,856 s each on one H100.", "LAK transmission in our DFT code (404 atoms): 535 s on one H100.", "transmission in our DFT code, with no result as it passed its time limit: 7,204 s on one H100.", "LAK transmission in our DFT code, in which at least one calculation stopped for want of memory: 408 s on 32 vCPUs (Intel Xeon).", "transmission in our DFT code, with no result as it ran out of memory, 2 runs: 35 to 39 s each on one H100.", "PBEsol+SOC transmission in our DFT code, in which at least one calculation stopped for want of memory, 2 runs: 8 s each on 32 vCPUs (Intel Xeon).", "search for forms with N moved into an interface with the learned potentials PET-MAD-XS and PET-MAD (244 atoms): 1,134 s on 16 vCPUs (Intel Xeon).", "r²SCAN relaxation of the stack, in our DFT code, 3 runs (244 atoms): 80 to 167 s each on one H100."]}